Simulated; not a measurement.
{"formula": "Y4HfP5", "space_group": "I4/mmm", "property": "relaxed structure and formation energy", "method": {"name": "r²SCAN", "program": "dft", "known_error": "On compounds other than oxides and halides in our tests, it missed measured formation enthalpies by 0.06 eV per atom and volumes by 1.6% on average. Its competing phases and elements may have used any of our builds. Put on one zero, their energies agreed within 0.13 meV per atom in nine of ten, but about one magnetic run in fifty ended in another state."}, "notes": ["A learned potential took the relaxation's first steps, and DFT finished it. No distortion of lower symmetry was looked for, except any that an order of spins or orbitals brings, so the crystal may be unstable against one.", "The values with spin–orbit coupling rest on a further run, with no atom moved. All the others leave it out.", "The hull is built from a list of measured and predicted phases of these elements, in the same method. Most of those were relaxed by a learned potential and then loosely by DFT, which in a few left the potential's cell as it was.", "In our tests the cohesive energies of 22 transition metals missed by 0.4 eV per atom on average, and a compound carries its elements' errors in proportion.", "The states at the Fermi level are averaged over about 0.1 eV.", "A label such as Y1 counts that element's sites, in the structure's order.", "The formation energy is relative to hcp Y (ferromagnetic in r²SCAN, unlike the real metal; the moments lower that metal by about 40 meV per Y atom), hcp Hf and black P (measured enthalpies usually start from red P or else from white P, which lies higher).", "Our list of phases has no other structure of this formula, so none was compared."], "structure": {"cell": {"a": 3.95, "c": 27.851}, "sites": [["Y", "4e", 0, 0, 0.1989], ["Y", "4e", 0, 0, 0.4013], ["Hf", "2a", 0, 0, 0], ["P", "2b", 0, 0, 0.5], ["P", "4e", 0, 0, 0.0947], ["P", "4e", 0, 0, 0.3008]], "relaxed_in": "r²SCAN", "before_relaxation": {"source": "a calculated one from the Alexandria database", "space_group": "I4/mmm", "cell": {"a": 3.947, "c": 27.863}, "sites": [["Y", "4e", 0, 0, 0.1988], ["Y", "4e", 0, 0, 0.4013], ["Hf", "2a", 0, 0, 0], ["P", "2b", 0, 0, 0.5], ["P", "4e", 0, 0, 0.0949], ["P", "4e", 0, 0, 0.3007]]}}, "values": {"formation_energy_eV_per_atom": -1.75, "energy_above_hull_meV_per_atom": 35, "cohesive_energy_eV_per_atom": 5.73, "band_gap_eV": 0.0, "states_at_fermi_level_per_eV_per_atom": 0.18, "unenhanced_sommerfeld_coefficient_mJ_per_K2_per_mol_of_atoms": 0.41, "density_g_per_cm3": 5.27, "volume_Å3_per_atom": 21.72, "magnetic_order": "none", "formation_energy_with_spin_orbit_eV_per_atom": -1.749, "band_gap_with_spin_orbit_eV": 0.0, "states_at_fermi_level_with_spin_orbit_per_eV_per_atom": 0.18, "dimensions_of_bonding": 3, "is_polar": false, "nearest_neighbours_Å": {"Hf–P": 2.64, "Y–P": 2.75}, "neighbours": {"Y1": "6 P (4 at 2.79, 1 at 2.84 and 1 at 2.90 Å) [YP₆ octahedron]", "Y2": "6 P (1 at 2.75 and 5 at 2.80 Å) [YP₆ octahedron]", "Hf": "6 P (2 at 2.64 and 4 at 2.79 Å) [HfP₆ octahedron]", "P1": "2 Y at 2.75 Å and 4 Hf at 2.79 Å", "P2": "1 Hf at 2.64 Å and 5 Y (4 at 2.80 and 1 at 2.90 Å)", "P3": "6 Y (4 at 2.79, 1 at 2.80 and 1 at 2.84 Å)"}, "shortest_distances_of_other_pairs_Å": {"Y–Hf": 3.92, "Y–Y": 3.95, "Hf–Hf": 3.95}, "lowest_mixture_of_other_formulas": [{"formula": "YP", "space_group": "Fm-3m", "share_of_atoms": 0.8, "formation_energy_eV_per_atom": -1.872, "structure_is_from": "the Materials Project"}, {"formula": "HfP", "space_group": "P6_3/mmc", "share_of_atoms": 0.2, "formation_energy_eV_per_atom": -1.437, "structure_is_from": "the Materials Project"}], "energy_above_that_mixture_meV_per_atom": 35}, "notes_on_the_results": {"notes": ["Through its 6 P, Y1 shares edges with 12 Y, and corners with 5 Y (Y–P–Y 180°) and 1 Hf. Through its 6 P, Y2 shares edges with 8 Y and 4 Hf, and corners with 6 Y (Y–P–Y 175 to 180°). Through its 6 P, Hf shares edges with 8 Y and 4 Hf, and corners with 2 Y and 4 Hf (Hf–P–Hf 180°).", "No lower state came from starting with parallel or opposed spins."]}, "run_times": {"relaxation_and_ground_state": ["The learned potential PET-MAD, first guess at the structure, which DFT may not use (10 atoms): 10 s on 4 vCPUs (AMD EPYC).", "r²SCAN single point, 7 runs (10 atoms): from 9 s (49 k-points, spin-polarised) to 19 s (400 k-points) on 4 vCPUs, summing to 93 s.", "r²SCAN single point, 3 runs (20 atoms, 100 k-points, spin-polarised, light settings): 12 to 19 s each on 16 vCPUs (AMD EPYC), summing to 44 s.", "r²SCAN relaxation (10 atoms, 200 k-points, 5 steps): 9 s on 16 vCPUs (AMD EPYC).", "r²SCAN single point with band energies (10 atoms, 200 k-points, bands at 119 k-points): 9 s on 16 vCPUs (AMD EPYC).", "r²SCAN single point with density of states (10 atoms, 144 k-points, 1,152-point k-mesh for the density of states): 10 s on 16 vCPUs (AMD EPYC).", "r²SCAN+SOC single point with density of states (10 atoms, 144 k-points, 1,152-point k-mesh for the density of states): 26 s on 16 vCPUs (AMD EPYC).", "Together these used 33 vCPU-minutes."]}}